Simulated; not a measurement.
{"material": "amorphous Sn₇₁Al₂₉ oxide", "nominal_atomic_percent": {"Al": 10.16, "O": 64.97, "Sn": 24.87}, "how_its_cells_were_made": "The learned potential PET-MAD-S 1.6 cooled 6 melts of about 99 atoms (starting temperature 3300 to 4000 K) at 73 to 260 K/ps, with its pressure corrected to DFT's, to 45% of their starting temperature, and then to 300 K in a few ps. VASP, in r²SCAN+rVV10 without spin, then relaxed each glass's atoms and volume at 0 K. Springs kept the hot anions from pairing. So fast a quench leaves more disorder than a real glass has, and the composition may really crystallise or unmix.", "cells": 6, "density": {"method": "The volume that VASP's r²SCAN+rVV10 gave after the learned potential's quench.", "known_error": "It was 4% from the measured density (root mean square) in 45 oxide glasses and dense films.", "g_per_cm3": 5.84}, "thermal_conductivity": {"method": "Calculated by the harmonic theory of Allen and Feldman, in r²SCAN+rVV10 without spin, by our plane-wave PAW DFT code. That relaxed each cell's atoms again at its volume, to 0.003 eV/Å, and found its force constants by perturbation theory, at 500 eV and Γ. They were interpolated to 4×4×4 wavevectors, with the long-ranged forces of the Born charges. A mode's diffusivity sums its couplings to the others by the heat flux, and we gave that sum's delta function a Gaussian's standard deviation of 1.2 to 1.3 meV, which is four spacings of the lower half of the modes. The modes have Bose–Einstein statistics, and the structure is frozen at every temperature. Anharmonicity, the long free paths of sound waves, any electrons' heat and a film's interfaces are left out.", "known_error": "It usually reads low, and it failed its check on films. For about 55 bulk oxide glasses at room temperature, it gave a median 0.8 of the measured value, and 0.65 to 1.1 for eight in ten. About a quarter of those were measured as diffusivities, which we multiplied by our own heat capacities. For 19 oxide and nitride films the median was 0.8 too, but that range was 0.5 to 1.6, and it predicted the changes between one laboratory's films no better than assuming none. In–Zn and In–Ga–Zn oxides read 0.45 to 0.75, and no oxide of Hf or Zr could be checked. Other temperatures are nearly unchecked, and the cold values can be much lower still, as Si₃N₄'s was at 100 K.", "numerical_tests": "In tests on three to fourteen oxide cells each, other k-points, a higher cutoff or HSE06 moved the value at 300 K by under 2%. Twice the atoms moved Al₂O₃'s by 2%, and SiO₂'s by −1 ± 8%. VASP's force constants, with our own sum, agreed within 3% in two cells.", "at_300_k_w_per_m_k": 0.828, "its_standard_error_over_the_cells": 0.02, "by_cell_at_300_k_w_per_m_k": {"1": 0.805, "2": 0.796, "3": 0.822, "4": 0.795, "5": 0.896, "6": 0.856}, "thermal_diffusivity_at_300_k_mm2_per_s": 0.335, "by_temperature_w_per_m_k": {"100 K": 0.411, "150 K": 0.568, "200 K": 0.684, "250 K": 0.768, "300 K": 0.828, "400 K": 0.904, "500 K": 0.947, "600 K": 0.973}}, "minimum_thermal_conductivity": {"method": "Cahill and Pohl's formula, for comparison, with the speeds of sound from Voigt's averages of VASP's r²SCAN+rVV10 elastic constants. For those a learned potential proposed how the ions follow a strain.", "known_error": "For about 75 oxides and nitrides, the value at 300 K was a median 1.0 times the measured one, and 0.7 to 1.6 for eight in ten. Such cells' Young's moduli average about a fifth under the measured ones, so the speeds are probably a tenth low.", "longitudinal_and_transverse_speeds_km_per_s": [5.68, 3.03], "at_300_k_w_per_m_k": 1.1, "at_high_temperature_w_per_m_k": 1.2}, "thermodynamics": {"method": "Our harmonic sums over the same r²SCAN+rVV10 modes of our DFT code, at constant volume.", "known_error": "They weren't checked against measurements. They leave out anharmonicity, expansion, the glass transition and the configurational entropy.", "heat_capacity_j_per_g_k": {"100 K": 0.159, "150 K": 0.249, "200 K": 0.323, "250 K": 0.38, "300 K": 0.423, "400 K": 0.479, "500 K": 0.511, "600 K": 0.531}, "vibrational_entropy_at_300_k_j_per_k_and_mole_of_atoms": 17.7, "zero_point_energy_mev_per_atom": 74.6}, "vibrations": {"method": "Our sums over the same harmonic r²SCAN+rVV10 modes and Allen–Feldman diffusivities of our DFT code, with the cells pooled. A participation ratio is 1 where all atoms share a mode's energy equally.", "known_error": "They weren't checked against measurements. In four cells of various glasses, VASP's wavenumbers agreed within about 5 cm⁻¹ (root mean square). So small a cell describes the lowest band poorly, and overstates a localised mode's participation ratio.", "columns": ["per cent of the modes", "their mean diffusivity in mm²/s", "per cent of the conductivity at 300 K", "their mean participation ratio at Γ", "per cent of the infrared intensity at Γ, by the Born charges of every cell"], "by_wavenumber_per_cm": {"0 to 50": [1.0, 1.236, 4.9, 0.14, 0.2], "50 to 100": [5.6, 0.579, 13.2, 0.23, 0.9], "100 to 150": [8.6, 0.458, 15.7, 0.27, 1.8], "150 to 200": [8.3, 0.403, 13.0, 0.35, 3.2], "200 to 250": [8.4, 0.348, 10.9, 0.39, 5.2], "250 to 300": [7.8, 0.29, 8.0, 0.39, 7.4], "300 to 350": [6.9, 0.251, 5.8, 0.37, 6.7], "350 to 400": [6.1, 0.233, 4.5, 0.35, 6.7], "400 to 450": [6.5, 0.247, 4.8, 0.32, 8.3], "450 to 500": [6.9, 0.264, 5.0, 0.33, 10.4], "500 to 550": [6.3, 0.265, 4.2, 0.31, 11.4], "550 to 600": [5.7, 0.247, 3.2, 0.27, 9.0], "600 to 650": [5.0, 0.215, 2.2, 0.25, 7.1], "650 to 700": [4.5, 0.222, 1.9, 0.21, 7.2], "700 to 750": [4.3, 0.192, 1.4, 0.17, 5.3], "750 to 800": [4.0, 0.157, 0.9, 0.14, 4.1], "800 to 850": [2.4, 0.112, 0.4, 0.09, 2.4], "850 to 900": [1.2, 0.06, 0.1, 0.05, 2.0], "900 to 950": [0.4, 0.032, 0.0, 0.02, 0.6], "950 to 1000": [0.1, 0.004, 0.0, 0.03, 0.1]}}, "dielectric_response": {"method": "Perturbation theory in r²SCAN+rVV10 by our DFT code, on a shifted 2×2×2 mesh, with the ions' part from the harmonic modes at Γ. One soft mode can dominate that part in a cell, so these are medians over every cell.", "known_error": "These weren't themselves checked against measurements. In 356 oxide cells both constants were a median 2% above those of a method in VASP, whose static constant erred by about 25% against measured oxides. That one was 1.6 to 1.8 times too high for five of nine films with much La or Zr, and only 0.4 to 0.6 of the four highest measured constants, those of Nb₂O₅, SrTa₂O₆, LaLuO₃ and a bismuth borate.", "electronic_dielectric_constant": 3.95, "static_dielectric_constant": 13.9, "mean_born_charges_e": {"Al": 2.97, "O": -2.02, "Sn": 4.08}}, "notes_on_the_results": {"remarks": ["1 of the 6 melts showed Bragg peaks at first, and ended amorphous only when cooled again, faster."]}, "run_times": ["r²SCAN+rVV10 relaxation, perturbation theory with a field and Allen–Feldman sums in our DFT code, 6 runs (97 to 100 atoms): 455 to 635 s each on 16 vCPUs (AMD EPYC)."]}